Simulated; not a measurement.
{"defect": "interstitial O", "place": "0.5 Å into the amorphous SiO₂ from interface 1, orthorhombic HfO₂(100) under amorphous SiO₂", "stack": "orthorhombic HfO₂(100) on amorphous SiO₂", "series": ["interstitial O in a stack of orthorhombic HfO₂(100) on amorphous SiO₂, by its depth at interface 1, orthorhombic HfO₂(100) under amorphous SiO₂", "interstitial O beside site 233 in a stack of orthorhombic Hf₀.₅Zr₀.₅O₂(100) on amorphous SiO₂, and in stacks of the same bonding, by the share of Zr among Hf and Zr"], "model": "The clean cell has 261 atoms and is 11.3 × 11.3 Å in the plane. It repeats 13 Å of orthorhombic HfO₂ and 13 Å of amorphous SiO₂, with no vacuum. The periodic stack has 13 Å of orthorhombic HfO₂(100), at its own lattice, and 13 Å of amorphous SiO₂, with two abrupt interfaces and no hydrogen. The crystal's longest axis is normal to the interfaces, so it is polarised along them, and not across them. The glass was melted and quenched between the crystal's faces, with springs to keep the crystal whole, on the learned potential NEP89, and then annealed on the learned potential PET-MAD, while a restraint kept the layers from polarising along the normal. This one was chosen from 8 that r²SCAN relaxed, by their energies, gaps, built-in fields and odd coordinations. r²SCAN aged it by keeping whichever of 210 local disturbances lowered it, and relaxed its atoms and its period. It is one model of many possible local structures.", "method": "Plane-wave PAW DFT in our DFT code, with waves that fade out about a cutoff of 510 eV and end at 561, the one k-point (¼, ¼, ¼) and 0.01 eV of Gaussian smearing. The meta-GGA r²SCAN and the screened hybrid HSE06 each relaxed all the atoms, at a fixed lattice. The learned potential PET-MAD, which knows no charge, relaxed 76 starts near this site and proposed 26 forms. Rough neutral single points, and then the relaxed states' orbitals, suggested which charges could be stable with the Fermi level between about -0.6 and 6.9 eV on HSE06's scale below. No charge past ±4 was tried, nor past ±2 in a cell that differs from the clean one only by an O atom or an added H. r²SCAN relaxed the likeliest forms, and some that were built by rule, with the charge +2, +1, 0, −1 or −2. In each charge that it held, it also relaxed any new form among the lowest two that another learned potential found from those forms and 32 or more distortions. That search had two rounds, whose starts and forms are counted together, repeats included. The second had more and other distortions, and handed up to twice as many forms to r²SCAN. HSE06 relaxed the lowest of them and further starts, with the charge +2, +1, 0, −1 or −2. Each charge's lowest state was then solved again, in every functional, with a free spin and a search for lower electronic states. A charge counts only if it stays at the defect. Its periodic images are removed by this study's own solution of Komsa and Pasquarello's model, with a Gaussian charge and a fitted dipole between layers of calculated permittivity, lined up at the far atoms. As a check, HSE06 relaxed each state again in a cell of twice the area, without that search. A layer's band edges are calculated apart, in the same functional on a k-mesh, and lined up by the potential at its inner atoms. They are the bulk material's, and lack a thin layer's confinement, though a monolayer's are those of the lone sheet. A crystal's have r²SCAN's shift from spin–orbit coupling, which nothing else has, and a glass's lie in the tails of its bands. No energy has vibrations or temperature.", "known_errors": "Against 10 measured levels of dangling bonds at Si and SiC under SiO₂, HSE06 was 0.58 eV off on average (28% of the gap). That failed our check, as it did no better between like cases than predicting no change. On Si its +1/0 levels were on average 0.31 eV too low (28%), and its 0/−1 levels 0.13 eV too high (12%). On SiC those of a C adatom over a second-layer C, which may not be the measured centre, were 2.01 eV too high (62%). Against 46 measured levels of main-group defects in bulk crystals, placed in the middle of such stacks' channels, HSE06 gave a value for 43, and was 0.13 eV off on average (7% of the gap). That missed our marks, but beat predicting no change between like cases. Against 24 measured levels of transition metals placed likewise, HSE06 was 0.18 eV off on average (13% of the gap). That passed our check. Against 9 measured levels in insulators, which are less surely assigned, HSE06 gave a value for 7, and was 0.54 eV off on average (8% of the insulator's calculated gap), mostly too low. That missed our marks, but beat predicting no change between like cases. Against 36 measured valence offsets at insulators, HSE06 was 0.73 eV off on average (36% of their size), mostly too low. That missed our marks, but beat predicting no change between like cases. HSE06's isotropic hyperfine couplings were a median of 22% from 9 measured ones. That missed our marks, but beat predicting no change between like cases. This stack's HSE06 barrier for holes from orthorhombic HfO₂ into amorphous SiO₂, as a mean over its interfaces, is 0.52 eV (52%) under the median of 2 laboratories' measurements. A 4×4 k-mesh moved r²SCAN's formation energies of seven defects by up to 0.03 eV (about 1%) in a stack on Si that is 12 Å wide, and a Si vacancy's by 0.18 eV (about 5%) in one of 11 Å. The search for forms had one round unless the method says two, and it can miss a lower one, above all in a glass. After one round, a harder search put some charge over 0.1 eV lower in r²SCAN in 18 of 70 random defects, by 0.55 eV on average (19% of those formation energies) and up to 1.3. After two, a third round did so in 8 of 50 others, by 0.47 eV on average (23% of those formation energies) and up to 1.0. A state with fewer than two unpaired electrons had our DFT code's light search for lower electronic states, and its standard one lowered none of 180 such states. In 139 defects, VASP's r²SCAN levels on the same structures differed by 0.02 eV on average (0.8% of the first layer's HSE06 gap).", "notes": ["The defect may have further levels in its own layer's wider gap, since a charge whose orbital lies in the bands of orthorhombic HfO₂ can't be kept on it here."], "conventions": "Edges, levels and orbitals count from each functional's own valence edge of orthorhombic HfO₂, where that layer comes nearest to the defect. A formation energy has the Fermi level there, and exchanges atoms with O₂ molecules. Atoms keep their numbers in the clean stack. The near atoms' places count from the defect's centre, with z across the layers. Each is at its periodic image nearest that, so a bond may cross the cell's edge. An IAO charge is an atom's charge in our DFT code's intrinsic atomic orbitals. A distortion includes any shift of whole layers against each other, which so small a cell can exaggerate.", "band_edges_eV": {"HSE06": {"orthorhombic HfO₂": {"valence": 0.0, "conduction": 6.03}, "amorphous SiO₂": {"valence": -0.55, "conduction": 6.92}}, "HISS": {"orthorhombic HfO₂": {"valence": 0.0, "conduction": 6.91}, "amorphous SiO₂": {"valence": -0.59, "conduction": 7.95}}, "TASK": {"orthorhombic HfO₂": {"valence": 0.0, "conduction": 5.81}, "amorphous SiO₂": {"valence": -0.55, "conduction": 7.95}}, "r²SCAN": {"orthorhombic HfO₂": {"valence": 0.0, "conduction": 4.89}, "amorphous SiO₂": {"valence": -0.48, "conduction": 5.88}}, "G₀W₀ from HSE06, in the bulk crystal, on HSE06's scale, with no like correction to the defect's levels": {"known_error": "G₀W₀'s edges aren't shown to be better than the hybrids'. It has no vertex terms or vibrations, its gap of Si is 1.41 eV, or 26% over the 1.12 measured at room temperature, and a start from r²SCAN made seven crystals' gaps 6 to 15% narrower.", "orthorhombic HfO₂": {"valence": -0.82, "conduction": 6.08}}}, "lowest held charges as the Fermi level rises through the gap of orthorhombic HfO₂": {"HSE06": ["+1", "−2"], "HISS": ["+1", "−2"], "TASK": ["+1", "−2"], "r²SCAN": ["+1", "−2"]}, "charge_transition_levels": [{"charges": "+1/0", "eV": {"HSE06": 2.09, "HISS": 2.68, "TASK": 1.37, "r²SCAN": 1.26}, "against orthorhombic HfO₂": {"in the gap": ["HSE06", "HISS", "TASK", "r²SCAN"]}, "in_HSE06": {"both_charges_can_be_the_lowest": false, "mass_weighted_distortion_angstrom_root_u": 3.0, "from the edges of orthorhombic HfO₂, eV": {"over_valence": 2.09, "under_conduction": 3.95}, "from the edges of amorphous SiO₂, eV": {"over_valence": 2.64, "under_conduction": 4.83}, "at the fixed atoms of charge +1": {"vertical_level_eV": 3.78, "relaxation_energy_eV": 1.69}, "at the fixed atoms of charge 0": {"vertical_level_eV": 0.52, "relaxation_energy_eV": 1.56}, "eV in a cell of twice the area": 2.09}}, {"charges": "+1/−2", "eV": {"HSE06": 2.03, "HISS": 2.64, "r²SCAN": 1.18}, "against orthorhombic HfO₂": {"in the gap": ["HSE06", "HISS", "TASK", "r²SCAN"]}, "in_HSE06": {"both_charges_can_be_the_lowest": true, "mass_weighted_distortion_angstrom_root_u": 11.7, "note": "The two charges differ in their bonds, so the distortion and any relaxation energy include that rebonding, which may have a barrier.", "from the edges of orthorhombic HfO₂, eV": {"over_valence": 2.03, "under_conduction": 4.0}, "from the edges of amorphous SiO₂, eV": {"over_valence": 2.59, "under_conduction": 4.89}, "eV in a cell of twice the area": 2.02}}, {"charges": "0/−1", "eV": {"HSE06": 2.47, "HISS": 3.05, "TASK": 1.74, "r²SCAN": 1.46}, "against orthorhombic HfO₂": {"in the gap": ["HSE06", "HISS", "TASK", "r²SCAN"]}, "in_HSE06": {"both_charges_can_be_the_lowest": false, "mass_weighted_distortion_angstrom_root_u": 9.1, "note": "The two charges differ in their bonds, so the distortion and any relaxation energy include that rebonding, which may have a barrier.", "from the edges of orthorhombic HfO₂, eV": {"over_valence": 2.47, "under_conduction": 3.56}, "from the edges of amorphous SiO₂, eV": {"over_valence": 3.03, "under_conduction": 4.45}, "eV in a cell of twice the area": 2.48}}, {"charges": "−1/−2", "eV": {"HSE06": 1.54, "HISS": 2.17, "TASK": 0.61, "r²SCAN": 0.81}, "against orthorhombic HfO₂": {"in the gap": ["HSE06", "HISS", "TASK", "r²SCAN"]}, "in_HSE06": {"both_charges_can_be_the_lowest": false, "mass_weighted_distortion_angstrom_root_u": 6.1, "note": "The two charges differ in their bonds, so the distortion and any relaxation energy include that rebonding, which may have a barrier.", "from the edges of orthorhombic HfO₂, eV": {"over_valence": 1.54, "under_conduction": 4.49}, "from the edges of amorphous SiO₂, eV": {"over_valence": 2.09, "under_conduction": 5.38}, "at the fixed atoms of charge −1": {"vertical_level_eV": 3.93, "relaxation_energy_eV": 2.39}, "eV in a cell of twice the area": 1.51}}], "U = E(q+1) + E(q−1) − 2E(q), in eV, by q": {"0": {"HSE06": 0.39, "HISS": 0.37, "TASK": 0.37, "r²SCAN": 0.19}, "−1": {"HSE06": -0.94, "HISS": -0.88, "TASK": -1.14, "r²SCAN": -0.65}}, "charge_states": [{"charge": "+1", "formation_energy_eV": {"HSE06": -0.81, "HISS": -1.44, "r²SCAN": -0.13}, "in_HSE06": {"net_spin_moment_mu_B": 1, "atoms": [{"atom": "O262", "bonds_angstrom": {"O243": 1.308, "Hf46": 2.292}, "bond_angles_degrees": [68.3], "iao_charge": -0.09}, {"atom": "O243", "bonds_angstrom": {"O262": 1.308, "Hf46": 2.178, "Hf42": 2.219}, "bond_angles_degrees": [77.8, 122.1, 130.6], "iao_charge": -0.26, "iao_charge_in_the_clean_stack": -0.71}, {"atom": "Hf46", "bonds_angstrom": {"O117": 2.019, "O121": 2.021, "O233": 2.042, "O225": 2.103, "O243": 2.178, "O103": 2.229, "O262": 2.292}, "iao_charge": 1.56, "iao_charge_in_the_clean_stack": 1.56}, {"atom": "O98", "bonds_angstrom": {"Hf31": 2.111, "Hf37": 2.123, "Hf42": 2.198}, "bond_angles_degrees": [104.7, 123.3, 129.5], "iao_charge": -0.81, "iao_charge_in_the_clean_stack": -0.8}], "new_bonds_angstrom": {"Hf46–O262": 2.29, "O243–O262": 1.31}, "broken_bonds_angstrom": {"Hf46–O98": 2.85}, "largest_move_of_a_host_atom_angstrom": {"within 5 Å": 0.34, "beyond": 0.16}, "hirshfeld_spins": {"O262": 0.63, "O243": 0.31}, "hyperfine_couplings_MHz": [{"atom": "O262", "isotope": "O-17", "isotropic": -49.6, "principal_values": [-281.1, 63.5, 68.9]}, {"atom": "O243", "isotope": "O-17", "isotropic": -36.8, "principal_values": [-155.7, 20.2, 25.0]}, {"atom": "Hf42", "isotope": "Hf-177", "isotropic": 6.1, "principal_values": [3.9, 4.3, 10.1]}, {"atom": "O98", "isotope": "O-17", "isotropic": -2.7, "principal_values": [-6.2, -1.0, -0.8]}], "localised_orbitals": [{"eV": 2.97, "spin": "down", "filling": 0.0, "share_on_the_near_atoms": 0.97, "largest_shares": {"O262": 0.6, "O243": 0.3}}], "included_correction_for_periodic_images_eV": 0.05, "near_atoms_angstrom": {"O262": [-0.11, 0.06, 0.06], "O243": [-0.52, -0.83, -0.8], "Hf46": [1.3, -0.09, -1.74], "O225": [1.93, -1.65, -0.49], "O121": [0.16, 1.5, -2.25], "O197": [-2.8, 0.59, -0.36], "O232": [0.2, -2.36, 1.7], "O233": [2.77, 0.86, -0.7], "Si177": [1.33, -2.71, 0.61], "Hf42": [-2.44, -1.01, -1.9], "O254": [2.12, 2.09, 1.49], "O210": [0.55, 0.95, 3.17], "O241": [-1.47, 3.15, -0.21], "Si169": [2.69, 2.29, 0.05], "O98": [-0.89, -0.77, -3.44], "Si162": [2.11, 1.14, 2.8], "O235": [2.71, -0.33, 2.57], "O117": [1.63, -1.6, -3.05], "O103": [2.85, 0.58, -3.2], "Hf37": [-1.06, 1.25, -4.08], "Hf31": [0.16, -2.24, -4.53]}}, "change of HSE06's formation energy in a cell of twice the area, eV": 0.0, "higher_forms_without_the_electronic_search": {"r²SCAN": [{"eV_higher": 0.69, "net_spin_moment_mu_B": 1, "new_bonds_angstrom": {"Hf49–O106": 2.41, "Si175–O262": 2.19, "O229–O262": 1.33}}, {"eV_higher": 2.15, "net_spin_moment_mu_B": 1, "new_bonds_angstrom": {"Hf44–O262": 2.31, "O233–O262": 1.45}}]}}, {"charge": "0", "in_HSE06": {"net_spin_moment_mu_B": 0, "atoms": [{"atom": "O262", "bonds_angstrom": {"O243": 1.456, "Hf46": 2.03}, "bond_angles_degrees": [71.3], "iao_charge": -0.41}, {"atom": "Hf46", "bonds_angstrom": {"O262": 2.03, "O121": 2.048, "O233": 2.073, "O117": 2.073, "O243": 2.084, "O225": 2.144, "O103": 2.429}, "iao_charge": 1.56, "iao_charge_in_the_clean_stack": 1.56}, {"atom": "O98", "bonds_angstrom": {"Hf31": 2.077, "Hf37": 2.101, "Hf42": 2.226}, "bond_angles_degrees": [104.8, 125.7, 128.9], "iao_charge": -0.8, "iao_charge_in_the_clean_stack": -0.8}], "new_bonds_angstrom": {"Hf46–O262": 2.03, "O243–O262": 1.46}, "broken_bonds_angstrom": {"Hf46–O98": 2.87}, "largest_move_of_a_host_atom_angstrom": {"within 5 Å": 0.24, "beyond": 0.12}, "localised_orbitals": [{"eV": 0.34, "spin": "both", "filling": 1.0, "share_on_the_near_atoms": 0.88, "largest_shares": {"O262": 0.48, "O243": 0.22}}, {"eV": 1.19, "spin": "both", "filling": 1.0, "share_on_the_near_atoms": 0.96, "largest_shares": {"O262": 0.6, "O243": 0.27}}], "included_correction_for_periodic_images_eV": 0.0, "near_atoms_angstrom": {"O262": [0.0, 0.0, 0.0], "O243": [-0.52, -1.05, -0.87], "Hf46": [1.18, -0.12, -1.65], "O225": [2.04, -1.72, -0.5], "O121": [0.19, 1.53, -2.34], "O197": [-2.81, 0.59, -0.34], "O232": [0.21, -2.38, 1.71], "O233": [2.75, 0.85, -0.7], "Si177": [1.35, -2.7, 0.6], "Hf42": [-2.36, -1.0, -1.85], "O254": [2.12, 2.09, 1.5], "O210": [0.55, 0.94, 3.19], "O241": [-1.47, 3.14, -0.21], "Si169": [2.67, 2.27, 0.05], "Si162": [2.1, 2.8], "O98": [-0.9, -0.77, -3.52], "O235": [2.72, -0.34, 2.58], "O117": [1.62, -1.59, -3.04], "O103": [2.89, 0.58, -3.22], "Hf37": [-1.05, 1.25, -4.08], "Hf31": [0.18, -2.23, -4.52]}}, "change of HSE06's formation energy in a cell of twice the area, eV": 0.0, "higher_forms_without_the_electronic_search": {"r²SCAN": [{"eV_higher": 0.23, "net_spin_moment_mu_B": 0, "new_bonds_angstrom": {"Hf46–O262": 2.22, "Si177–O262": 1.68, "O225–O262": 1.48}, "broken_bonds_angstrom": {"Si177–O225": 2.39}}, {"eV_higher": 0.27, "net_spin_moment_mu_B": 0, "new_bonds_angstrom": {"Hf46–O262": 2.23, "Si177–O262": 1.97, "O243–O262": 1.46}, "broken_bonds_angstrom": {"Hf46–O98": 2.98}}, {"eV_higher": 0.31, "net_spin_moment_mu_B": 0, "new_bonds_angstrom": {"Hf48–O250": 2.44, "Hf49–O262": 2.32, "Si175–O262": 1.94, "O229–O262": 1.47}}, {"eV_higher": 0.59, "net_spin_moment_mu_B": 0, "new_bonds_angstrom": {"Hf46–O262": 2.31, "O121–O262": 1.5, "Si169–O262": 1.87}, "broken_bonds_angstrom": {"Hf37–O121": 2.86}}, {"eV_higher": 1.33, "net_spin_moment_mu_B": 0, "new_bonds_angstrom": {"Hf44–O262": 2.1, "Hf48–O250": 2.6, "O233–O262": 1.5}}]}}, {"charge": "−1", "formation_energy_eV": {"HSE06": 3.75, "HISS": 4.3, "r²SCAN": 2.59}, "in_HSE06": {"net_spin_moment_mu_B": 1, "atoms": [{"atom": "O262", "bonds_angstrom": {"Si169": 1.776, "Hf46": 2.298}, "bond_angles_degrees": [95.8], "iao_charge": -0.51}], "new_bonds_angstrom": {"Hf46–O262": 2.3, "Si169–O262": 1.78}, "largest_move_of_a_host_atom_angstrom": {"within 5 Å": 0.39, "beyond": 0.16}, "hirshfeld_spins": {"O262": 0.79}, "hyperfine_couplings_MHz": [{"atom": "O262", "isotope": "O-17", "isotropic": -42.9, "principal_values": [-305.2, 87.2, 89.4]}, {"atom": "O121", "isotope": "O-17", "isotropic": -33.1, "principal_values": [-67.2, -16.3, -15.8]}, {"atom": "Si169", "isotope": "Si-29", "isotropic": 23.1, "principal_values": [21.9, 23.6, 23.7]}, {"atom": "O254", "isotope": "O-17", "isotropic": -4.0, "principal_values": [-23.4, 5.7, 5.8]}], "localised_orbitals": [{"eV": 3.31, "spin": "down", "filling": 0.0, "share_on_the_near_atoms": 0.96, "largest_shares": {"O262": 0.74}}], "included_correction_for_periodic_images_eV": 0.05, "near_atoms_angstrom": {"O243": [-0.61, -1.11, -0.85], "O262": [0.65, 1.41, 0.03], "Hf46": [0.95, -0.23, -1.55], "O225": [1.96, -1.69, -0.39], "O121": [0.17, 1.52, -2.31], "O197": [-2.85, 0.59, -0.34], "O233": [2.75, 0.7, -0.86], "O232": [0.21, -2.41, 1.76], "Si169": [2.31, 2.03, -0.04], "Hf42": [-2.31, -1.04, -1.78], "Si177": [1.33, -2.76, 0.65], "O210": [0.61, 0.98, 3.13], "O254": [2.44, 2.02, 1.55], "O241": [-1.58, 3.17, -0.22], "O98": [-0.84, -0.75, -3.49], "Si162": [2.21, 1.1, 2.84], "O235": [2.74, -0.41, 2.65]}}, "change of HSE06's formation energy in a cell of twice the area, eV": 0.01, "higher_forms_without_the_electronic_search": {"r²SCAN": [{"eV_higher": 0.05, "net_spin_moment_mu_B": 1, "new_bonds_angstrom": {"Hf46–O262": 2.29, "Si169–O262": 1.76}}, {"eV_higher": 0.77, "net_spin_moment_mu_B": 1, "new_bonds_angstrom": {"Hf44–O262": 2.4, "Hf48–O250": 2.16, "Hf49–O262": 2.3, "Si175–O262": 1.8}}]}}, {"charge": "−2", "formation_energy_eV": {"HSE06": 5.29, "HISS": 6.47, "r²SCAN": 3.4}, "in_HSE06": {"net_spin_moment_mu_B": 0, "atoms": [{"atom": "O262", "bonds_angstrom": {"Si169": 1.592, "Hf46": 2.055}, "bond_angles_degrees": [97.5], "iao_charge": -0.89}, {"atom": "Hf46", "bonds_angstrom": {"O243": 1.927, "O262": 2.055, "O121": 2.09, "O225": 2.11, "O117": 2.174, "O233": 2.209}, "iao_charge": 1.56, "iao_charge_in_the_clean_stack": 1.56}, {"atom": "O98", "bonds_angstrom": {"Hf31": 2.039, "Hf37": 2.096, "Hf42": 2.256}, "bond_angles_degrees": [105.9, 126.3, 127.8], "iao_charge": -0.79, "iao_charge_in_the_clean_stack": -0.8}, {"atom": "O103", "bonds_angstrom": {"Hf40": 2.003, "Hf35": 2.022, "Hf44": 2.127}, "bond_angles_degrees": [108.0, 115.1, 120.8], "iao_charge": -0.73, "iao_charge_in_the_clean_stack": -0.76}, {"atom": "Si169", "bonds_angstrom": {"O262": 1.592, "O254": 1.598, "O233": 1.628, "O214": 1.643}, "bond_angles_degrees": [97.9, 106.7, 111.3, 111.9, 113.3, 114.5], "iao_charge": 1.74, "iao_charge_in_the_clean_stack": 1.78}, {"atom": "O242", "bonds_angstrom": {"Si154": 1.636, "Hf44": 2.169, "Hf50": 2.265}, "bond_angles_degrees": [108.2, 123.4, 124.7], "iao_charge": -0.87, "iao_charge_in_the_clean_stack": -0.87}], "new_bonds_angstrom": {"Hf46–O262": 2.05, "Si169–O262": 1.59}, "broken_bonds_angstrom": {"Hf46–O98": 2.89, "Hf46–O103": 2.97, "Si169–O242": 2.76}, "largest_move_of_a_host_atom_angstrom": {"within 5 Å": 0.76, "beyond": 0.21}, "localised_orbitals": [{"eV": 0.63, "spin": "both", "filling": 1.0, "share_on_the_near_atoms": 0.43, "largest_shares": {"O262": 0.24, "O199": 0.22, "O121": 0.06, "O130": 0.05}}, {"eV": 0.66, "spin": "both", "filling": 1.0, "share_on_the_near_atoms": 0.42, "largest_shares": {"O262": 0.22, "O135": 0.13, "O199": 0.1, "O121": 0.08}}], "included_correction_for_periodic_images_eV": 0.2, "near_atoms_angstrom": {"O262": [0.54, 1.09, 0.13], "Hf46": [0.89, -0.2, -1.43], "O243": [-0.64, -1.28, -0.96], "O225": [1.96, -1.69, -0.4], "Si169": [1.92, 1.88, 0.06], "O121": [0.14, 1.48, -2.43], "O197": [-2.78, 0.55, -0.36], "O232": [0.18, -2.4, 1.74], "O233": [2.76, 0.78, -0.8], "Si177": [1.32, -2.75, 0.65], "Hf42": [-2.36, -1.07, -1.83], "O210": [0.69, 1.08, 3.13], "O241": [-1.49, 3.14, -0.24], "O254": [2.52, 2.13, 1.52], "O117": [1.62, -1.53, -2.99], "O98": [-0.96, -0.8, -3.58], "O214": [1.8, 3.23, -0.87], "Si162": [2.28, 1.19, 2.8], "O235": [2.78, -0.33, 2.63], "Hf37": [-1.07, 1.22, -4.09], "O103": [3.01, 0.63, -3.33], "Hf44": [4.47, 1.03, -1.84], "Hf31": [0.2, -2.22, -4.48], "O242": [4.5, 2.7, -0.45], "Hf40": [3.46, -4.17], "Hf35": [2.5, 2.22, -4.47], "Hf50": [3.5, 4.47, -1.45], "Si154": [5.52, 2.85, 0.82]}}, "change of HSE06's formation energy in a cell of twice the area, eV": -0.03}], "to_add_to_HSE06's_formation_energies_eV": {"with O from amorphous SiO₂ that is in equilibrium with the element Si": 4.29}, "charges_tried_and_not_held": {"HSE06": {"+2": "the charge or a change of bonds went elsewhere in the stack"}, "r²SCAN": {"+2": "a hole lay in the stack's own filled states, wholly or in part"}}, "agreement_of_the_functionals": {"formation_energies_of_one_sign": "4 of 4"}, "run_times": ["r²SCAN relaxation in our DFT code (261 atoms): 95 s on 16 vCPUs (AMD EPYC).", "search of the defect's forms with the learned potential PET-MAD, 2 runs (262 atoms): 302 to 427 s each on 16 vCPUs (Intel Xeon).", "r²SCAN single point with a search for lower states in our DFT code (261 atoms): 261 s on 16 vCPUs (AMD EPYC).", "r²SCAN rough single points on the proposed forms in our DFT code, 5 runs (262 atoms): 67 to 339 s each on 16 vCPUs (AMD EPYC 9755, Intel Xeon 6975P-C).", "r²SCAN relaxation in our DFT code, 19 runs (261 to 262 atoms): 13 to 39 s each on one H100.", "relaxations with a learned potential, and not DFT, 8 runs (262 atoms): 9 to 21 s each on one shared H100.", "r²SCAN single point with a search for lower states in our DFT code, 4 runs (262 atoms): 17 to 19 s each on one H100.", "HSE06 relaxation in our DFT code (261 atoms): 481 s on 32 vCPUs (AMD EPYC).", "HSE06 single point with a search for lower states in our DFT code (261 atoms): 63 s on one H200.", "HSE06 relaxation in our DFT code, 10 runs (262 to 523 atoms): 23 to 178 s each on one H100.", "HSE06 single point with a search for lower states in our DFT code, 7 runs (262 atoms): 61 to 139 s each on one H100.", "HISS single point with a search for lower states in our DFT code, 4 runs (262 atoms): 77 to 87 s each on one H100.", "HISS single point with a search for lower states in our DFT code (261 atoms): 75 s on one H200.", "TASK single point with a search for lower states in our DFT code, 4 runs (262 atoms): 18 s each on one H100.", "TASK single point with a search for lower states in our DFT code (261 atoms): 414 s on 16 vCPUs (AMD EPYC).", "HSE06 relaxation in our DFT code (522 atoms): 42 s on one H200."]}